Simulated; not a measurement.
{"formula": "Zr2Ta", "space_group": "Cm", "property": "electric field gradients and quadrupole couplings", "method": {"name": "r²SCAN", "program": "dft", "known_error": "In our tests on 74 crystals, 83 quadrupole couplings of various elements lay typically 10% from the measured ones, and within 25% four times in five, though small ones can be far off."}, "notes": ["The gradients are for atoms at rest. Vzz is the tensor's principal value of largest size. A coupling is the size of eQVzz/h, for the isotope's tabulated quadrupole moment Q (Stone, IAEA, INDC(NDS)-0833, 2021). A site's number counts its element's sites in the structure's order.", "Spin–orbit coupling is left out, which can move the gradients at and beside Ta. In our tests it moved some heavy elements' by next to nothing, and Bi's in Bi₂Se₃ by over half."], "caution": "Some of these results are doubtful; see the notes after them.", "structure": {"cell": {"a": 11.021, "b": 3.485, "c": 7.099, "beta": 109.07}, "sites": [["Zr", "2a", 0, 0, 0], ["Zr", "2a", 0.0013, 0, 0.5295], ["Zr", "2a", 0.3084, 0, 0.6932], ["Zr", "2a", 0.6717, 0, 0.3308], ["Ta", "2a", 0.343, 0, 0.1813], ["Ta", "2a", 0.6863, 0, 0.9048]], "relaxed_in": "r²SCAN", "starting_structure": "a calculated one from the Alexandria database"}, "values": {"sites": {"Zr1": {"Vzz_1e21_V_per_m2": 8.2, "asymmetry": 0.56, "isotope": "91Zr", "quadrupole_coupling_size_MHz": 34.9, "highest_NQR_line_MHz": 9.92}, "Zr2": {"Vzz_1e21_V_per_m2": -3.7, "asymmetry": 0.23, "isotope": "91Zr", "quadrupole_coupling_size_MHz": 15.8, "highest_NQR_line_MHz": 4.68}, "Zr3": {"Vzz_1e21_V_per_m2": 7.03, "asymmetry": 0.46, "isotope": "91Zr", "quadrupole_coupling_size_MHz": 29.9, "highest_NQR_line_MHz": 8.64}, "Zr4": {"Vzz_1e21_V_per_m2": -5.18, "asymmetry": 0.9, "isotope": "91Zr", "quadrupole_coupling_size_MHz": 22.0, "highest_NQR_line_MHz": 5.92}, "Ta1": {"Vzz_1e21_V_per_m2": -3.36, "asymmetry": 0.99, "isotope": "181Ta", "quadrupole_coupling_size_MHz": 258, "highest_NQR_line_MHz": 49.4}, "Ta2": {"Vzz_1e21_V_per_m2": 13.1, "asymmetry": 0.01, "Vzz_axis": "at 85° to its shortest bond (to Ta)", "isotope": "181Ta", "quadrupole_coupling_size_MHz": 1008, "highest_NQR_line_MHz": 216}}}, "ground_state": {"method": "r²SCAN", "program": "dft", "energy_above_hull_meV_per_atom": 137, "magnetic_order": "none"}, "notes_on_the_results": {"notes": ["By Löwdin's projections, Ta1's d orbitals hold 4.13 electrons, and dxy + dx²−y² − (dxz + dyz)/2 − dz² is +0.02, with z along the axis of Vzz; Ta2's d orbitals hold 4.15 electrons, and dxy + dx²−y² − (dxz + dyz)/2 − dz² is +0.03, with z along the axis of Vzz. These counts move charge from anions to cations, so they compare only between sites with like neighbours, and to about 0.03 electron. A positive imbalance makes Vzz more positive, but uneven p orbitals, which aren't counted, often outweigh it.", "At Zr1, Zr2, Zr3 and Zr4, a coarser mesh of k-points may change the gradient by up to a quarter, or by 0.04 × 10²¹ V/m² where it is small.", "Where the asymmetry is near 1, Vzz's sign and axis say little."]}, "run_times": {"this_property": ["r²SCAN single point with electric field gradients, 2 runs (6 atoms): 39 s (1,617 k-points) and 66 s (3,240 k-points) on 16 vCPUs (Intel Xeon).", "r²SCAN single point (6 atoms, 800 k-points): 66 s on 4 vCPUs (Intel Xeon).", "Together these used 32 vCPU-minutes."]}}